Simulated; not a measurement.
{"formula": "InAlAs2", "space_group": "R3m", "property": "point defect", "of": {"defect": "Mg on In's site"}, "method": {"name": "HSE06 supercell at one k-point, with the atoms held where r²SCAN+rVV10 left them after a search in PBEsol, and corrected for its size", "program": "VASP 6.6.1, with our DFT code for the band gap and the permittivities, and pydefect 0.10.1 for the correction", "known_error": "Only two deep acceptors' levels were checked, which were 0.06 and 0.13 eV deeper than measured."}, "notes": ["Charges from +1 to −1 were calculated, in a supercell of 48 atoms whose images lie 11.0 Å apart. There, at one mean-value k-point, away from Γ, VASP relaxed six defect structures with PBEsol, and then, with r²SCAN+rVV10, the best at each charge that the defect held. A relaxation stops, often at its first step in the second functional, once it is predicted to gain under 4 meV more in the first or 8 meV in the second, and that gain is counted. One that runs out of steps may have up to 50 meV left. The size correction (after Kumagai and Oba) uses a static permittivity of 12.2.", "Only the nearest neighbours are listed, so longer bonds may be left out.", "A shallow level's depth isn't the hybrid's own, since the model takes its mass and permittivity from the study in r²SCAN."], "caution": "Some of these results are doubtful; see the notes after them.", "values": {"host_band_gap_eV": 1.38, "stable_charges": [0, -1], "transition_levels": [{"charges": "0/-1", "above_valence_band_eV": 0.04, "below_conduction_band_eV": 1.34, "kind": "shallow acceptor"}]}, "structure": {"cell": {"a": 4.149, "c": 20.368}, "sites": [["In", "3a", 0, 0, 0], ["Al", "3a", 0, 0, 0.4989], ["As", "3a", 0, 0, 0.1293], ["As", "3a", 0, 0, 0.6186]], "relaxed_in": "r²SCAN+rVV10", "starting_structure": "a guess, made by putting other elements into another crystal's structure, and relaxing or resizing it with learned potentials"}, "ground_state": {"method": "r²SCAN+rVV10", "program": "our DFT code", "energy_above_hull_meV_per_atom": 25, "magnetic_order": "none"}, "notes_on_the_results": {"notes": ["VASP then ran HSE06 on two of the defect's structures and on the perfect cell, with the atoms held. Those are the states that were stable in r²SCAN or might become so, and the hybrid hasn't tested any other charge. The valence-band top is the perfect cell's highest level, moved by r²SCAN's step from its k-point to the true top, and the gap of 1.4 eV is HSE06's by our DFT code.", "As the Fermi level rises through the gap, the defect's charge goes from 0 to −1. (0/−1) is shallow: no deeper state of its hole was found, and a hydrogen-like model with a calculated band mass of 0.42 free-electron masses binds it by roughly 0.039 eV. No positive state was found to be stable in the gap.", "Counting from the valence-band top, the study from r²SCAN+rVV10's energies, in the same gap, has (0/−1) shallow, about 0.039 eV from the valence-band top by a hydrogen-like model.", "At a charge of −1, it has 4 As at 2.52 to 2.55 Å, where In had 4 As at 2.59 to 2.63 Å.", "In HSE06 some of the charge is in a band at a charge of 0, so that state is left out.", "These further numbers aren't settled. A state at a charge of 0 isn't counted, since some of the charge is in a band. If it is counted, then by HSE06's own states, at 0 and −1, (0/−1) lies 0.08 eV above the valence-band top. The energy of so spread a hole depends on the cell. At its one k-point, the perfect crystal's highest filled level lies 0.22 eV below the valence-band top, and the hole gains up to 0.11 eV by exchange with itself.", "The remaining notes are on the crystal's structure and ground state.", "The crystal lies 25 meV per atom above another structure of this formula, one from Alexandria in space group I-42d.", "At its size, the gap in r²SCAN+rVV10 is typically 20 to 40% too narrow, by our tests, and can be under half the real one."]}, "run_times": {"this_property": ["Our DFT code, r²SCAN single point, 2 runs (4 atoms): 5 s (108 k-points) and 5 s (392 k-points) on 4 vCPUs (AMD EPYC).", "Our DFT code, r²SCAN single point with band energies, 3 runs (4 atoms): from 5 s (108 k-points, bands at 68 k-points) to 6 s (196 k-points, bands at 4 k-points) on 4 vCPUs (AMD EPYC), summing to 17 s.", "Our DFT code, HSE06 single point with band energies (4 atoms, 196 k-points, bands at 1 k-point): 26 s on 16 vCPUs (AMD EPYC).", "Our DFT code, r²SCAN DFPT Γ-point phonons, permittivity and Born charges with their ground state (4 atoms, 256 k-points, 1,372-point k-mesh for the density and further k-points of its own for the field's response): 38 s on 16 vCPUs (AMD EPYC).", "pydefect, finite-size charge corrections, 6 runs: 2 to 4 s each on 4 vCPUs (Intel Xeon), summing to 14 s.", "Its runs, timed or not, include those on the perfect crystal, and the semilocal search for the defect's structures."]}}